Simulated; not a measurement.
{"formula": "HfZrTiPd4P4", "space_group": "Pm", "property": "relaxed structure and formation energy", "method": {"name": "r²SCAN", "program": "dft", "known_error": "On compounds other than oxides and halides in our tests, it missed measured formation enthalpies by 0.06 eV per atom and volumes by 1.6% on average. Its competing phases and elements may have used any of our builds. Put on one zero, their energies agreed within 0.13 meV per atom in nine of ten, but about one magnetic run in fifty ended in another state."}, "notes": ["A learned potential took the relaxation's first steps, and DFT finished it. No distortion of lower symmetry was looked for, except any that an order of spins or orbitals brings, so the crystal may be unstable against one.", "The values with spin–orbit coupling rest on a further run, with no atom moved. All the others leave it out.", "The hull is built from a list of measured and predicted phases of these elements, in the same method. Most of those were relaxed by a learned potential and then loosely by DFT, which in a few left the potential's cell as it was.", "In our tests the cohesive energies of 22 transition metals missed by 0.4 eV per atom on average, and a compound carries its elements' errors in proportion.", "The states at the Fermi level are averaged over about 0.1 eV.", "A label such as Pd1 counts that element's sites, in the structure's order.", "Our list of phases has no other structure of this formula, so none was compared."], "values": {"formation_energy_eV_per_atom": -0.992, "energy_above_hull_meV_per_atom": 21, "cohesive_energy_eV_per_atom": 5.24, "band_gap_eV": 0.0, "states_at_fermi_level_per_eV_per_atom": 0.12, "unenhanced_sommerfeld_coefficient_mJ_per_K2_per_mol_of_atoms": 0.27, "density_g_per_cm3": 8.08, "volume_Å3_per_atom": 16.2, "magnetic_order": "none", "formation_energy_with_spin_orbit_eV_per_atom": -0.989, "band_gap_with_spin_orbit_eV": 0.0, "states_at_fermi_level_with_spin_orbit_per_eV_per_atom": 0.11, "dimensions_of_bonding": 3, "is_polar": true, "nearest_neighbours_Å": {"Pd–P": 2.38, "Ti–P": 2.45, "Hf–P": 2.64, "Zr–P": 2.68}, "neighbours": {"Hf": "5 P (2 at 2.64, 1 at 2.76 and 2 at 2.80 Å), 6 Pd at 2.83 to 3.09 Å and 2 Zr at 3.37 Å", "Zr": "5 P (1 at 2.68, 2 at 2.69 and 2 at 2.79 Å), 6 Pd at 2.88 to 3.13 Å, 2 Ti at 3.34 and 3.38 Å and 2 Hf at 3.37 Å", "Ti": "5 P (1 at 2.45, 2 at 2.55 and 2 at 2.73 Å), 6 Pd at 2.88 to 3.06 Å and 2 Zr at 3.34 and 3.38 Å", "Pd1": "4 P (2 at 2.42, 1 at 2.43 and 1 at 2.49 Å), 2 Pd at 2.81 Å, 2 Zr at 2.94 Å, 2 Ti at 2.95 Å and 1 Hf at 3.09 Å [PdP₄ tetrahedron, angles 92 to 119°]", "Pd2": "4 P (1 at 2.42, 2 at 2.43 and 1 at 2.73 Å), 2 Pd at 2.80 Å, 1 Hf at 2.83 Å, 2 Ti at 2.88 Å and 2 Zr at 2.93 Å", "Pd3": "4 P (1 at 2.39, 2 at 2.46 and 1 at 2.74 Å), 2 Pd at 2.80 Å, 1 Zr at 2.88 Å, 2 Hf at 2.93 Å and 1 Ti at 3.05 Å", "Pd4": "4 P (1 at 2.38, 2 at 2.48 and 1 at 2.56 Å), 2 Pd at 2.81 Å, 2 Hf at 2.90 Å, 1 Ti at 3.06 Å and 1 Zr at 3.13 Å [PdP₄ tetrahedron, angles 95 to 122°]", "P1": "4 Pd (1 at 2.43, 2 at 2.46 and 1 at 2.73 Å), 2 Ti at 2.55 Å and 2 Zr at 2.79 Å", "P2": "4 Pd (1 at 2.42, 2 at 2.48 and 1 at 2.49 Å), 2 Zr at 2.69 Å, 2 Ti at 2.73 Å and 1 Hf at 2.76 Å", "P3": "4 Pd (1 at 2.39, 2 at 2.42 and 1 at 2.56 Å), 2 Hf at 2.64 Å and 1 Zr at 2.68 Å", "P4": "4 Pd (1 at 2.38, 2 at 2.43 and 1 at 2.74 Å), 1 Ti at 2.45 Å and 2 Hf at 2.80 Å"}, "shortest_distances_of_other_pairs_Å": {"Hf–Hf": 3.76, "Zr–Zr": 3.76, "Ti–Ti": 3.76}, "lowest_mixture_of_other_formulas": [{"formula": "Zr5Pd9P7", "space_group": "Amm2", "share_of_atoms": 0.382, "formation_energy_eV_per_atom": -1.007, "structure_is_from": "the Materials Project"}, {"formula": "Pd3P", "space_group": "Pnma", "share_of_atoms": 0.218, "formation_energy_eV_per_atom": -0.509, "structure_is_from": "the Materials Project"}, {"formula": "TiP", "space_group": "P6_3/mmc", "share_of_atoms": 0.182, "formation_energy_eV_per_atom": -1.314, "structure_is_from": "the Materials Project"}, {"formula": "HfP", "space_group": "P6_3/mmc", "share_of_atoms": 0.167, "formation_energy_eV_per_atom": -1.437, "structure_is_from": "the Materials Project"}, {"formula": "HfPd5P", "space_group": "P4/mmm", "share_of_atoms": 0.051, "formation_energy_eV_per_atom": -0.747, "structure_is_from": "Alexandria"}], "energy_above_that_mixture_meV_per_atom": 21}, "structure": {"cell": {"a": 6.38, "b": 3.756, "c": 7.437, "beta": 91.11}, "sites": [["Hf", "1a", 0, 0, 0], ["Zr", "1b", 0.0753, 0.5, 0.372], ["Ti", "1b", 0.575, 0.5, 0.5129], ["Pd", "1a", 0.3958, 0, 0.2465], ["Pd", "1a", 0.8929, 0, 0.6287], ["Pd", "1b", 0.1896, 0.5, 0.7491], ["Pd", "1b", 0.6817, 0.5, 0.1138], ["P", "1a", 0.3118, 0, 0.5639], ["P", "1a", 0.7799, 0, 0.3158], ["P", "1b", 0.2835, 0.5, 0.0623], ["P", "1b", 0.7652, 0.5, 0.803]], "relaxed_in": "r²SCAN", "before_relaxation": {"source": "a calculated one from the Open Quantum Materials Database", "space_group": "Pm", "cell": {"a": 6.386, "b": 3.774, "c": 7.484, "beta": 91.12}, "sites": [["Hf", "1a", 0, 0, 0], ["Zr", "1b", 0.0754, 0.5, 0.3715], ["Ti", "1b", 0.5748, 0.5, 0.5095], ["Pd", "1a", 0.3957, 0, 0.2445], ["Pd", "1a", 0.8914, 0, 0.6298], ["Pd", "1b", 0.1913, 0.5, 0.7493], ["Pd", "1b", 0.6826, 0.5, 0.1126], ["P", "1a", 0.3113, 0, 0.5625], ["P", "1a", 0.7795, 0, 0.316], ["P", "1b", 0.2842, 0.5, 0.0616], ["P", "1b", 0.7627, 0.5, 0.8015]]}}, "notes_on_the_results": {"notes": ["Through its 5 P, Hf shares edges with 2 Hf, 2 Zr and 6 Pd, and corners with 4 Ti and 8 Pd. Through its 5 P, Zr shares edges with 2 Hf, 2 Zr, 2 Ti and 6 Pd, and corners with 4 Ti and 8 Pd. Through its 5 P, Ti shares edges with 2 Zr, 2 Ti and 6 Pd, and corners with 4 Hf, 4 Zr and 8 Pd. Through its 4 P, each Pd shares edges with 1 to 2 Hf, 1 to 2 Zr, 1 to 2 Ti and 2 Pd, and corners with 0 to 3 Hf, 0 to 3 Zr, 0 to 3 Ti and 8 Pd (Pd–P–Pd 99 to 130°).", "The formation energy is relative to hcp Hf, ω-Zr (lower in r²SCAN than its usual form), ω-Ti (lower in r²SCAN than its usual form), fcc Pd (ferromagnetic in r²SCAN, unlike the real metal; the moments lower that metal by about 10 meV per Pd atom) and black P (measured enthalpies usually start from red P or else from white P, which lies higher).", "No lower state came from starting with parallel or opposed spins.", "It has no gap, as the valence and conduction bands overlap, by at least 0.26 eV.", "With spin–orbit coupling it has no gap, as the valence and conduction bands overlap by at least 0.23 eV. Without it there is none, as they overlap by at least 0.26 eV. The two overlaps come from different k-points, so a change in them needn't all be the coupling's."]}, "run_times": {"relaxation_and_ground_state": ["The learned potential PET-MAD, first guess at the structure, which DFT may not use (11 atoms): 15 s on 4 vCPUs (AMD EPYC).", "r²SCAN single point, 4 runs (11 atoms): from 20 s (192 k-points, light settings) to 23 s (180 k-points, light settings) on 4 vCPUs (AMD EPYC), summing to 88 s.", "r²SCAN single point, 8 runs: from 14 s (11 atoms, 192 k-points, spin-polarised, light settings) to 32 s (22 atoms, 96 k-points, spin-polarised, light settings) on 16 vCPUs (AMD EPYC), summing to 3.0 min.", "r²SCAN relaxation (11 atoms, 210 k-points, 6 steps): 21 s on 16 vCPUs (AMD EPYC).", "r²SCAN single point with band energies, 3 runs (11 atoms, 252 k-points): from 12 s (bands at 35 k-points) to 66 s (bands at 1,148 k-points) on 16 vCPUs (AMD EPYC), summing to 99 s.", "r²SCAN single point with band energies (11 atoms, 252 k-points, bands at 10 k-points): 34 s on 4 vCPUs (AMD EPYC).", "r²SCAN single point with density of states (11 atoms, 96 k-points, 768-point k-mesh for the density of states): 16 s on 16 vCPUs (Intel Xeon).", "r²SCAN+SOC single point with density of states (11 atoms, 96 k-points, 768-point k-mesh for the density of states): 53 s on 16 vCPUs (AMD EPYC).", "r²SCAN+SOC single point with band energies (11 atoms, 96 k-points, bands at 16 k-points): 22 s on 16 vCPUs (Intel Xeon).", "Together these used 1.9 vCPU-hours."]}}